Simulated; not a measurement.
{"formula": "Zr2AsPS2", "space_group": "Imm2", "property": "plasma frequency and Fermi velocity", "method": {"name": "r²SCAN", "program": "The DFT code and BoltzTraP2 26.3.1", "known_error": "In our tests on 28 metals, its plasma frequencies missed the measured ones by 13% in the median and were mostly too high, most of all in the magnets Fe and FeSn, at 1.7 and 2.6 times the measured."}, "notes": ["BoltzTraP2 interpolated the bands from 2155 irreducible k-points. The sums over the Fermi surface are at 300 K, without spin–orbit coupling. The plasma frequency is Drude's, unscreened. All electrons are taken to have one mean free path λ, which isn't calculated. Correlations that make electrons heavier are left out."], "structure": {"cell": {"a": 3.608, "b": 12.44, "c": 5.01}, "sites": [["Zr", "4d", 0, 0.3637, 0], ["As", "2a", 0, 0, 0.2185], ["P", "2a", 0, 0, 0.7526], ["S", "4d", 0, 0.2874, 0.5009]], "relaxed_in": "r²SCAN", "starting_structure": "a calculated one from the Open Quantum Materials Database"}, "values": {"plasma_frequency_eV": 1.59, "rms_fermi_velocity_1e5_m_per_s": 3.24, "resistivity_times_mean_free_path_1e-16_ohm_m2": 70.7, "lowest_plasma_frequency_eV": 0.76, "highest_plasma_frequency_eV": 2.5, "resistivity_times_mean_free_path_along_best_axis_1e-16_ohm_m2": 30.6, "resistivity_times_mean_free_path_along_worst_axis_1e-16_ohm_m2": 235}, "ground_state": {"method": "r²SCAN", "program": "dft", "energy_above_hull_meV_per_atom": 1, "magnetic_order": "none"}, "notes_on_the_results": {"notes": ["The plasma frequency is 2.50 eV along a, 0.85 along c and 0.76 along b, with a root mean square of 1.59. On their own k-mesh, these sums have 0.17 states per eV and atom at the Fermi level.", "The resistivity times λ is 30.6 × 10⁻¹⁶ Ω m² along a, 181 along c and 235 along b, with a harmonic mean of 70.7."]}, "run_times": {"this_property": ["r²SCAN single point with band energies (6 atoms, 384 k-points, bands at 149 k-points): 21 s on 4 vCPUs (AMD EPYC).", "r²SCAN single point with band energies, 6 runs (6 atoms, 384 k-points): from 11 s (bands at 320 k-points) to 33 s (bands at 2,155 k-points) on 16 vCPUs (AMD EPYC), summing to 99 s.", "BoltzTraP2, band interpolation and Boltzmann transport, 4 runs (6 atoms, 4 bands): from 3 s (149 irreducible k-points) to 28 s (2,155 irreducible k-points) on 4 vCPUs (AMD EPYC), summing to 40 s.", "Together these used 30 vCPU-minutes."]}}